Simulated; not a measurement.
{"formula": "Zr2MoSi2", "space_group": "P4/mbm", "property": "orbital make-up of the electronic states", "method": {"name": "r²SCAN, with Löwdin's projections of the states", "program": "our DFT code", "known_error": "In our tests on 61 crystals, our DFT code and VASP agreed within 0.05 eV on a centre and 1 point on a share nine times in ten, but another choice of orbitals often changes a share by 10 to 60% of itself, and typically moves a centre by 0.1 eV, or by 0.3 for an early metal's d and 0.7 for a metal's p."}, "notes": ["Our DFT code projects the states on free atoms' orbitals, made orthogonal by Löwdin's method, and our own script averages over energy, so counts and shares are approximate.", "A shell's centre is the mean energy of the middle 80% of its filled states, over all its element's atoms, and its marks are the means around their 10% and 90% points. Its count includes its share of the bonds, so a formally empty shell has one too.", "Energies are from the Fermi level, and states are counted down to −17 eV. A shell may have gaps between its marks, so its centre is a mean and needn't be a level. Weight in a distant band can pull a mark far out, and the centre too.", "Densities of states are of both spins, and are converged to about 5%, except beside narrow peaks and in dips. Those at the Fermi level are averaged over about 0.1 eV, so beside a steep edge they take in its tail.", "The rest of the states lies in shells that aren't named, such as most elements' outer s, or in no orbital, as between the atoms. Most metals' empty p shells aren't projected on, so their neighbours' counts and shares take in part of that weight."], "structure": {"cell": {"a": 6.714, "c": 3.796}, "sites": [["Zr", "4g", 0.175, 0.675, 0], ["Mo", "2b", 0, 0, 0.5], ["Si", "4h", 0.3726, 0.8726, 0.5]], "relaxed_in": "r²SCAN", "starting_structure": "a calculated one from the Alexandria database"}, "values": {"filled_shells": {"Zr 4d": {"electrons_per_atom": 3.1, "centre_eV": -2.49, "lower_mark_eV": -6.3, "upper_mark_eV": -0.7}, "Mo 4d": {"electrons_per_atom": 5.4, "centre_eV": -1.95, "lower_mark_eV": -4.5, "upper_mark_eV": -0.6}, "Si 3p": {"electrons_per_atom": 2.9, "centre_eV": -3.46, "lower_mark_eV": -6.2, "upper_mark_eV": -1.6}}, "states_at_the_fermi_level_per_eV_per_atom": 0.31, "mean_states_per_eV_per_atom_in_ranges_from_the_fermi_level": {"−1.5 to 0 eV": 0.59, "−0.3 to 0 eV": 0.35, "0 to 0.3 eV": 0.33, "0 to 1.5 eV": 0.55}, "shares_at_the_fermi_level_percent": {"Mo 4d": 44, "Zr 4d": 39, "Si 3p": 10, "the rest": 8}, "states_at_the_fermi_level_per_eV_per_atom_of_its_element": {"Zr 4d": 0.3, "Mo 4d": 0.68, "Si 3p": 0.075}}, "ground_state": {"method": "r²SCAN", "program": "our DFT code", "energy_above_hull_meV_per_atom": 8, "magnetic_order": "none"}, "notes_on_the_results": {"notes": ["Within 1.5 eV of the Fermi level the density of states, per eV and atom and averaged over about 0.1 eV, is highest (1.16) at the upper end of that range. Within 1.5 eV of the Fermi level it is lowest (0.29) at +0.05 eV."]}, "run_times": {"this_property": ["Our DFT code, r²SCAN single point with density of states (10 atoms, 324 k-points, 1,700-point k-mesh for the density of states): 16 s on 16 vCPUs (AMD EPYC)."]}}